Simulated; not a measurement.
{"material": "amorphous Al₆₅Si₃₅ oxynitride with 37% N", "family": "silicate glasses and oxynitrides", "design": {"base": "Al", "second": "Si", "second_percent": 35, "third": null, "third_percent": 0, "fourth": null, "fourth_percent": 0, "nitrogen": 37}, "nominal_atomic_percent": {"Al": 26.93, "N": 21.67, "O": 36.9, "Si": 14.5}, "method": "The learned potential PET-MAD-S 1.6 cooled 6 melts of about 99 atoms (starting temperature 3700 to 4300 K) at 82 to 94 K/ps, with its pressure corrected to DFT's, to 45% of their starting temperature, and then to 300 K in a few ps. r²SCAN+rVV10 then relaxed each glass's atoms and volume at 0 K. Springs kept the hot anions from pairing. So fast a quench leaves more disorder than a real glass has, and the composition may really crystallise or unmix. VASP then calculated the cells in r²SCAN+rVV10 at one k-point, without spin. A learned potential proposes how the ions follow a strain or a field, and directions in which it slides are pinned. That can leave one cell's modulus a fifth too high. The moduli are Voigt's averages, an upper bound. Neighbours are counted within 1.32 times the cation's usual distance to its three nearest anions, and their means are over the cations. The mean bond length averages each kind of bond's median. The formation energy is from the elements' crystals and molecules, with no correction. The electrons' responses are plain r²SCAN's. The spectrum is of independent electrons on a finer mesh, with the empty bands raised by HSE06's shift. Tauc's line is fitted where α is 30,000 to 200,000 per cm, and no gap is given where it ends well below the cells' lowest transitions. The index is at 633 nm, from ε∞ in a finite field, with that spectrum's dispersion.", "check_against_measurements": {"summary": "Against measurements on dense films and bulk glasses of oxides and oxynitrides, this method's mean error, and its root-mean-square error in a change, were: density 1% low and 5% (45 cases); Young's modulus 18% low and 21% (29 cases); index 1% high and 3% (34 cases); dielectric constant κ 3% low and 37% (76 cases); Tauc gap 13% low and 23% (31 cases, and 1 with no value). Over amorphous materials of all sorts, they were 1% high and 2% for 50 bond lengths, and 1% high and 13% for 53 coordination numbers. No formation energy or thermal conductivity was compared.", "properties": {"density": {"bar": "met", "least_change_taken_as_resolved": "12%"}, "Young's modulus": {"bar": "missed, with an error in a change of 21% (23% among films), against a bar of 11% and 64% for predicting no change", "least_change_taken_as_resolved": "26%"}, "refractive index": {"bar": "missed, with an error in a change of 4.1% among films, against a bar of 3.5% and 19% for predicting no change", "least_change_taken_as_resolved": "7%"}, "dielectric constant κ": {"bar": "missed, with an error in a change of 37% (45% among films), against a bar of 15% and 90% for predicting no change", "least_change_taken_as_resolved": "45%"}, "Tauc gap": {"bar": "missed, with an error in a change of 23%, against a bar of 9% and 39% for predicting no change", "least_change_taken_as_resolved": "26%"}, "mean bond length": {"bar": "missed, with an error in a change of 2.7% among films, against a bar of 2% and 22% for predicting no change", "least_change_taken_as_resolved": "4%"}, "mean coordination number": {"bar": "missed, with an error in a change of 13% (15% among films), against a bar of 10% and 69% for predicting no change", "least_change_taken_as_resolved": "17%"}}}, "density_g_per_cm3": {"mean": 3.022, "standard_error": 0.024, "cells": 6}, "youngs_modulus_gpa": {"mean": 171.349, "standard_error": 5.268, "cells": 6}, "refractive_index": {"mean": 1.802, "standard_error": 0.003, "cells": 4}, "static_dielectric_constant": {"mean": 8.704, "standard_error": 0.241, "cells": 4}, "tauc_gap_ev": {"mean": 5.01, "standard_error": 0.059, "cells": 4}, "mean_coordination": {"mean": 4.186, "standard_error": 0.02, "cells": 6}, "mean_bond_length_angstrom": {"mean": 1.788, "standard_error": 0.002, "cells": 6}, "formation_energy_ev_per_atom": {"mean": -2.366, "standard_error": 0.009, "cells": 6}, "neighbours": {"Al": {"N": {"number": 1.609, "median_distance_angstrom": 1.875}, "O": {"number": 2.683, "median_distance_angstrom": 1.817}}, "N": {"Al": {"number": 2.008, "median_distance_angstrom": 1.875}, "Si": {"number": 1.364, "median_distance_angstrom": 1.712}}, "O": {"Al": {"number": 1.964, "median_distance_angstrom": 1.817}, "Si": {"number": 0.759, "median_distance_angstrom": 1.66}}, "Si": {"N": {"number": 2.047, "median_distance_angstrom": 1.712}, "O": {"number": 1.942, "median_distance_angstrom": 1.66}}}, "spectrum": {"note": "Near and below the gap it includes the defect states that so fast a quench leaves.", "photon_energy_ev": [4.0, 4.5, 5.0, 5.5, 6.0, 6.5, 7.0, 7.5, 8.0], "epsilon_2": [0.0, 0.012, 0.043, 0.135, 0.302, 0.49, 0.801, 1.216, 1.636]}, "notes_on_the_results": {"remarks": ["HSE06's highest filled and lowest empty levels at Γ, which may be a defect's, lie 4.42, 4.13, 4.46, 4.60 eV apart in the cells. It puts the six levels on each side of the gap 0.94 eV further apart, on average, than r²SCAN does.", "Tauc's line is fitted to the cells' mean r²SCAN spectrum of independent electrons, raised by that much, where α is 30,000 to 200,000 cm⁻¹. α first reaches 10,000 cm⁻¹ at 5.25 eV and 100,000 cm⁻¹ at 6.70 eV.", "The cells' own indices are 1.809, 1.804, 1.793, 1.801, and those cells' mean density is 3.032 g/cm³."]}, "run_times": ["melt and quench on the learned potential PET-MAD-S 1.6, 6 runs (99 to 101 atoms): 6,223 to 6,565 s each on 4 vCPUs (AMD EPYC).", "r²SCAN+rVV10 relaxation in VASP, 6 runs (99 to 101 atoms): 173 to 317 s each on 16 vCPUs (AMD EPYC, Intel Xeon).", "r²SCAN response to a field in VASP, 4 runs (99 atoms): 382 to 799 s each on 16 vCPUs (AMD EPYC, Intel Xeon).", "r²SCAN+rVV10 force constants in VASP, 4 runs (99 atoms): 399 to 641 s each on 16 vCPUs (AMD EPYC, Intel Xeon).", "r²SCAN+rVV10 elastic constants in VASP, 6 runs (99 to 101 atoms): 480 to 762 s each on 16 vCPUs (AMD EPYC, Intel Xeon).", "HSE06 levels in VASP, 4 runs (99 atoms): 69 to 104 s each on 16 vCPUs (Intel Xeon).", "r²SCAN optical spectrum in VASP, 4 runs (99 atoms): 337 to 701 s each on 16 vCPUs (AMD EPYC, Intel Xeon)."]}